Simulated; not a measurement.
{"subject": "A step of wet etching: the Si–C bond of Si(OH)₃–CH₂F, attacked in water by HF₂⁻, with 3 further water molecules", "context": "The cluster is a free molecule that stands for one site of a low-k film, as made or after a plasma, with no lattice to hold it. The etchant is met in buffered and dilute HF. Clusters and etchants are crossed systematically, so this needn't be a workable etch, and one step's rate isn't a film's etch rate.", "cluster_smiles": "O[Si:1](O)(O)[CH2:2]F", "etchant_smiles": "[F-:3].F", "numbered_atoms": "1 is the centre, 2 leaves it, and 3 or an atom like it attacks. Protons on N, O, S and halogens are free to move, so the names are of the starting forms.", "total_charge": -1, "method": {"search": "A learned potential (OrbMol-v2), with a correction for the solvent that we fitted to DFT, searched at random for the complexes, intermediates and saddles, with protons passing directly or by way of the other molecules. It kept only paths on which the named etchant breaks the named bond, though a water may bind the centre too, and which leave the cluster's other bonds whole. So an attack by another of the molecules, on another bond or on a capping group may be faster. Most of that search ran on a quicker network that we taught to copy the potential, which then refined the lowest. All structures are closed shells, so no path by way of radicals, or of the solid's own electrons and holes, was searched.", "structures_and_vibrations": "B3LYP-D4 in PySCF, in a C-PCM continuum of water with SMD's radii (but at least 2 Å for metals), then converged the lowest candidates, followed each saddle downhill to both its ends by relaxations in short steps, and gave the vibrations, by differences of its forces. Its basis is def2-SVP on H to F, and def2-TZVP on heavier atoms without the main groups' f functions, with diffuse functions on N, chalcogens and halogens. Every structure, vibration and energy here is from DFT or beyond. ", "energies": "Final energies are single points by PySCF, in the def2-TZVPD basis with density fitting, in SMD's continuum of water at 25 °C, with SMD18's radii for Br and I and at least 2 Å for each metal. Elements past Kr have def2's scalar-relativistic core potentials, and there is no other relativity, no spin–orbit coupling and no counterpoise correction. The second continuum is C-PCM, with 1.2 times the van der Waals radii (1.32 Å for H, and at least 2.4 Å for metals) and no surface tensions. The values in a vacuum are on the same structures. There most ions with two or more negative charges don't bind their last electrons, which only the basis holds in. CCSD(T) is a composite estimate of its basis limit in a vacuum, with ωB97M-V's solvation energy added: Hartree–Fock in quadruple zeta, MP2's correlation extrapolated from triple and quadruple zeta (both by PySCF), and Psi4's DLPNO-CCSD(T) less its local MP2 in triple zeta, with its normal cut-offs, but for a tight one on pairs and looser ones on triples. The bases are jun-cc-pV(n+d)Z for H, B to F and Al to Cl, cc-pwCVnZ for the d block, and aug-cc-pwCVnZ less its highest diffuse shell for the heavier p block, with core potentials from Cu on. The d block's outer cores and the heavier p block's d shells are correlated, and other cores are frozen. On 14 small reactions of ours, the local approximation was 0.014 eV (0.6% of their mean size) from canonical CCSD(T) on average, and at most 0.04 eV (3%), and bound every complex a little too weakly.", "charges_and_bond_orders": "Charges, Wiberg's bond orders (both in intrinsic atomic orbitals) and frontier levels are ωB97M-V's in SMD. Atoms are numbered by their lines in that point's own structure, and angles are in degrees.", "free_energies": "A free energy adds to each method's energy the zero-point and thermal terms of a rigid rotor and harmonic oscillator, with Grimme's free-rotor entropy for soft modes, at 1 mol/L. Each state is the lowest arrangement that was found for it, with no symmetry number or entropy of conformers, so values are for one bond. Changes of conformer and of hydrogen bonds, the moves of protons away from an intermediate's centre or within the reactants' and products' complexes, and a metal's uptake of water are all taken to be fast.", "barriers_and_rates": "The barrier is the largest rise in free energy along the path, from the separate reactants, their complex, or any intermediate that is reached before that rise's top. B3LYP-D4, with estimated thermal terms, judges which minima off the path are so reached. But where such a minimum seemed deep enough to raise the barrier, and its way in lay within about 30 kJ/mol of that top, ωB97M-V at 25 °C settles it for all methods. Every method's barrier is along the path that is lowest by ωB97M-V, which needn't be its own lowest. Rates are Eyring's, with no tunnelling or recrossing. The continuum is that of pure water at 25 °C at every temperature, which is a rough stand-in for a hot or concentrated bath, and its own entropy is counted in the energy. Bringing molecules together costs a gas's entropy here, so a barrier from the separate reactants probably grows too fast with temperature, by roughly 15 kJ/mol in 100 K, and these rates give no reliable activation energy."}, "known_errors": "These calculations missed their check against measurements, in every method. On 31 measured rates of molecules in water, ωB97M-V's barriers are 13 kJ/mol (17%) off on average, which is over a hundredfold in rate. It orders 49 of 53 clearly different pairs of molecules' rates rightly, but its differences are about as far off as the measured ones are large. Against 19 etch rates of Si, Ge and their compounds, each taken as one site's barrier, it's 27 kJ/mol (30%) off, and orders only 16 of 21 clear pairs rightly, so it doesn't predict selectivities. Its 22 activation energies are 30 kJ/mol (51%) too low on average. No molecule tested an oxidation, fluoride's attack on Si, or any bond of Si or Ge but Si–O, and nothing tested HfO₂, ZrO₂, a low-k film or any III–V compound but AlN. In our own tests, three new searches in place of the one, with an earlier and less thorough way of following them up, moved 102 barriers by 4 kJ/mol (6%) on average, 13 of them by over 10, and by at most 26. Converging and vibrating the structures again in a triple-zeta basis on every atom moved 21 smaller cases' barriers by 1.2 kJ/mol (1.4%) on average, and by at most 4. The forces leave out the grid's response. Adding it, on a finer grid, moved 34 structures' free energies by 0.3 kJ/mol on average (0.4% of a typical barrier), and by at most 3.", "separate_reactants": {"about": "The zero of every level is the cluster alone at 1 mol/L, and the etchant together with its waters at 1 mol/L, each in the continuum. The etchant's waters are arranged as in a further search, for forms with fewer hydrogen bonds, whose softer vibrations lower the free energy. ", "cluster": {"centre": "Si2", "centre's_charge": 1.86, "centre's_neighbours": [{"atoms": "Si2–C5", "group": "CH₂(F), which leaves", "length_ang": 1.875, "bond_order": 0.74, "charge": -0.39}, {"atoms": "Si2–O1", "group": "OH", "length_ang": 1.636, "bond_order": 0.77, "charge": -0.91, "hydrogen_bonds_accepted": 0, "angle_from_the_leaving_atom": 106}, {"atoms": "Si2–O3", "group": "OH", "length_ang": 1.642, "bond_order": 0.74, "charge": -0.92, "hydrogen_bonds_accepted": 0, "angle_from_the_leaving_atom": 109}, {"atoms": "Si2–O4", "group": "OH", "length_ang": 1.639, "bond_order": 0.75, "charge": -0.92, "hydrogen_bonds_accepted": 0, "angle_from_the_leaving_atom": 113}], "highest_filled_eV": -10.882, "lowest_empty_eV": 0.704}, "etchant_with_its_waters": {"molecules": "HF₂⁻ + 3 H₂O", "highest_filled_eV": -11.33, "imaginary_modes_counted_as_real_per_cm": ["52i"]}}, "mechanism": "associative: the centre takes a new group, and the bond breaks afterwards", "lowest_path_found": [{"point": "the reactants' complex", "molecules": "SiCH₅O₃F + HF₂⁻ + 3 H₂O", "free_energy_at_25_C_kJ_per_mol": {"ωB97M-V": 17.7, "PBE0-D3(BJ)": 11.7, "r²SCAN-D4": 5.7, "LC-ωPBE-D3(BJ)": 22.6, "CCSD(T)": 23.4, "ωB97M-V in C-PCM": 9.9}, "energy_without_thermal_terms_by_ωB97M-V_kJ_per_mol": -61.8, "centre": "Si2", "centre's_charge": 1.81, "centre's_neighbours": [{"atoms": "Si2–C5", "group": "CH₂(F), which leaves", "length_ang": 1.875, "bond_order": 0.76, "charge": -0.37}, {"atoms": "Si2–O1", "group": "OH", "length_ang": 1.647, "bond_order": 0.73, "charge": -0.92, "hydrogen_bonds_accepted": 1, "angle_from_the_leaving_atom": 109}, {"atoms": "Si2–O3", "group": "OH", "length_ang": 1.638, "bond_order": 0.78, "charge": -0.94, "hydrogen_bonds_accepted": 0, "angle_from_the_leaving_atom": 108}, {"atoms": "Si2–O4", "group": "OH", "length_ang": 1.638, "bond_order": 0.78, "charge": -0.94, "hydrogen_bonds_accepted": 0, "angle_from_the_leaving_atom": 108}]}, {"point": "saddle 1", "what": "Between the two ends of its descents, Si2–F7 forms and H17 moves from O9 to F8.", "unstable_mode_per_cm": "108i", "that_mode_mostly_changes": ["Si2–F7"], "free_energy_at_25_C_kJ_per_mol": {"ωB97M-V": 45.4, "PBE0-D3(BJ)": 48.4, "r²SCAN-D4": 38.7, "LC-ωPBE-D3(BJ)": 53.0, "CCSD(T)": 51.0, "ωB97M-V in C-PCM": 44.2}, "energy_without_thermal_terms_by_ωB97M-V_kJ_per_mol": -30.5, "centre": "Si2", "centre's_charge": 1.81, "centre's_neighbours": [{"atoms": "Si2–C5", "group": "CH₂(F), which leaves", "length_ang": 1.894, "bond_order": 0.73, "charge": -0.38}, {"atoms": "Si2–O1", "group": "OH", "length_ang": 1.658, "bond_order": 0.73, "charge": -0.92, "hydrogen_bonds_accepted": 0, "angle_from_the_leaving_atom": 119}, {"atoms": "Si2–O3", "group": "OH", "length_ang": 1.662, "bond_order": 0.72, "charge": -0.92, "hydrogen_bonds_accepted": 0, "angle_from_the_leaving_atom": 115}, {"atoms": "Si2–O4", "group": "OH", "length_ang": 1.68, "bond_order": 0.68, "charge": -0.94, "hydrogen_bonds_accepted": 0, "angle_from_the_leaving_atom": 103}, {"atoms": "Si2–F7", "group": "F", "length_ang": 2.216, "bond_order": 0.2, "charge": -0.66, "hydrogen_bonds_accepted": 2, "angle_from_the_leaving_atom": 78}], "other_changing_bonds": [{"atoms": "F8–H17", "length_ang": 1.019, "bond_order": 0.54}, {"atoms": "O9–H17", "length_ang": 1.4, "bond_order": 0.27}], "other_imaginary_modes_counted_as_real_per_cm": ["14i"]}, {"point": "intermediate 1", "what": "an adduct", "molecules": "SiCH₅O₃F₂⁻ + HF + 3 H₂O", "free_energy_at_25_C_kJ_per_mol": {"ωB97M-V": 37.4, "PBE0-D3(BJ)": 37.4, "r²SCAN-D4": 26.7, "LC-ωPBE-D3(BJ)": 43.8, "CCSD(T)": 41.1, "ωB97M-V in C-PCM": 33.2}, "energy_without_thermal_terms_by_ωB97M-V_kJ_per_mol": -47.7, "centre": "Si2", "centre's_charge": 1.81, "centre's_neighbours": [{"atoms": "Si2–C5", "group": "CH₂(F), which leaves", "length_ang": 1.907, "bond_order": 0.72, "charge": -0.38}, {"atoms": "Si2–O1", "group": "OH", "length_ang": 1.682, "bond_order": 0.71, "charge": -0.92, "hydrogen_bonds_accepted": 0, "angle_from_the_leaving_atom": 125}, {"atoms": "Si2–O3", "group": "OH", "length_ang": 1.753, "bond_order": 0.56, "charge": -0.9, "hydrogen_bonds_accepted": 1, "angle_from_the_leaving_atom": 95}, {"atoms": "Si2–O4", "group": "OH", "length_ang": 1.707, "bond_order": 0.64, "charge": -0.86, "hydrogen_bonds_accepted": 2, "angle_from_the_leaving_atom": 117}, {"atoms": "Si2–F8", "group": "F", "length_ang": 1.773, "bond_order": 0.44, "charge": -0.67, "hydrogen_bonds_accepted": 0, "angle_from_the_leaving_atom": 85}]}, {"point": "saddle 2", "what": "Between the two ends of its descents, Si2–C5 breaks and H17 moves from F7 to C5.", "unstable_mode_per_cm": "701i", "that_mode_mostly_changes": ["C5–H17", "F7–H17"], "free_energy_at_25_C_kJ_per_mol": {"ωB97M-V": 137.7, "PBE0-D3(BJ)": 145.3, "r²SCAN-D4": 125.4, "LC-ωPBE-D3(BJ)": 152.6, "CCSD(T)": 147.5, "ωB97M-V in C-PCM": 140.9}, "energy_without_thermal_terms_by_ωB97M-V_kJ_per_mol": 70.0, "centre": "Si2", "centre's_charge": 1.88, "centre's_neighbours": [{"atoms": "Si2–C5", "group": "CH₂(F), which leaves", "length_ang": 2.344, "bond_order": 0.31, "charge": -0.42}, {"atoms": "Si2–O1", "group": "OH", "length_ang": 1.666, "bond_order": 0.71, "charge": -0.92, "hydrogen_bonds_accepted": 0, "angle_from_the_leaving_atom": 83}, {"atoms": "Si2–O3", "group": "OH", "length_ang": 1.663, "bond_order": 0.72, "charge": -0.91, "hydrogen_bonds_accepted": 0, "angle_from_the_leaving_atom": 90}, {"atoms": "Si2–O4", "group": "OH", "length_ang": 1.652, "bond_order": 0.73, "charge": -0.94, "hydrogen_bonds_accepted": 0, "angle_from_the_leaving_atom": 85}, {"atoms": "Si2–F8", "group": "F", "length_ang": 1.687, "bond_order": 0.53, "charge": -0.64, "hydrogen_bonds_accepted": 0, "angle_from_the_leaving_atom": 178}], "other_changing_bonds": [{"atoms": "C5–H17", "length_ang": 1.509, "bond_order": 0.31}, {"atoms": "F7–H17", "length_ang": 1.093, "bond_order": 0.47}], "other_imaginary_modes_counted_as_real_per_cm": ["23i"]}, {"point": "the products' complex", "molecules": "SiH₃O₃F + CH₃F + F⁻ + 3 H₂O", "free_energy_at_25_C_kJ_per_mol": {"ωB97M-V": -101.6, "PBE0-D3(BJ)": -100.9, "r²SCAN-D4": -115.8, "LC-ωPBE-D3(BJ)": -91.7, "CCSD(T)": -103.3, "ωB97M-V in C-PCM": -106.9}, "energy_without_thermal_terms_by_ωB97M-V_kJ_per_mol": -182.1, "centre": "Si2", "centre's_charge": 1.98, "centre's_neighbours": [{"atoms": "Si2–C5", "group": "CH₃(F), which leaves", "length_ang": 4.751, "bond_order": 0, "charge": -0.11}, {"atoms": "Si2–O1", "group": "OH", "length_ang": 1.625, "bond_order": 0.78, "charge": -0.95, "hydrogen_bonds_accepted": 0}, {"atoms": "Si2–O3", "group": "OH", "length_ang": 1.624, "bond_order": 0.77, "charge": -0.95, "hydrogen_bonds_accepted": 0}, {"atoms": "Si2–O4", "group": "OH", "length_ang": 1.618, "bond_order": 0.8, "charge": -0.96, "hydrogen_bonds_accepted": 0}, {"atoms": "Si2–F7", "group": "F", "length_ang": 1.617, "bond_order": 0.6, "charge": -0.6, "hydrogen_bonds_accepted": 0}], "imaginary_modes_counted_as_real_per_cm": ["41i"]}], "barrier": {"at_25_C_kJ_per_mol": {"ωB97M-V": 137.7, "PBE0-D3(BJ)": 145.3, "r²SCAN-D4": 125.4, "LC-ωPBE-D3(BJ)": 152.6, "CCSD(T)": 147.5, "ωB97M-V in C-PCM": 140.9}, "range_over_the_methods_kJ_per_mol": 27.2, "that_range_as_percent_of_ωB97M-V's_barrier": 20, "by_ωB97M-V_it_runs": "from the separate reactants to saddle 2", "its_parts_by_ωB97M-V_kJ_per_mol": {"energy_in_a_vacuum": 18.3, "the_continuum": 51.8, "zero_point_energy": 7.2, "thermal_enthalpy": -3.9, "minus_T_times_entropy": 64.4}, "the_same_rise_by_the_structures'_B3LYP-D4_kJ_per_mol": 168.9}, "rates": [{"celsius": 25, "barrier_by_ωB97M-V_kJ_per_mol": 137.7, "log10_of_the_rate_per_second_with_1_mol_per_L_of_etchant": {"ωB97M-V": -11.3, "PBE0-D3(BJ)": -12.7, "r²SCAN-D4": -9.2, "LC-ωPBE-D3(BJ)": -13.9, "CCSD(T)": -13.0, "ωB97M-V in C-PCM": -11.9}, "log10_of_the_dilute_rate_constant_from_the_separate_reactants_by_ωB97M-V_L_per_mol_s": -11.3}, {"celsius": 80, "barrier_by_ωB97M-V_kJ_per_mol": 149.2, "log10_of_the_rate_per_second_with_1_mol_per_L_of_etchant": {"ωB97M-V": -9.2, "PBE0-D3(BJ)": -10.3, "r²SCAN-D4": -7.4, "LC-ωPBE-D3(BJ)": -11.4, "CCSD(T)": -10.7, "ωB97M-V in C-PCM": -9.7}}], "net_reaction": {"about": "That bond's reaction with the neutral reagent, between separate molecules in the continuum with no explicit water, each at 1 mol/L but for water, which is pure. Against eight measured equilibria, ωB97M-V's net reactions are 28 kJ/mol (109%) too favourable for the four in which HF replaces a borate's OH, and 6 (47%) off on average for the rest. Against the NBS tables (Wagman et al., J. Phys. Chem. Ref. Data 11, Suppl. 2, 1982), ωB97M-V in SMD hydrates a lone HF 14 kJ/mol (43%) too weakly, and a water 4 kJ/mol (16%) too strongly, which by itself makes the side with HF too high.", "smiles": "F + O[Si](O)(O)CF >> CF + O[Si](O)(O)F", "free_energy_at_25_C_kJ_per_mol": {"ωB97M-V": -156.1, "PBE0-D3(BJ)": -150.4, "r²SCAN-D4": -161.5, "LC-ωPBE-D3(BJ)": -151.7, "CCSD(T)": -159.1, "ωB97M-V in C-PCM": -160.0}, "energy_without_thermal_terms_by_ωB97M-V_kJ_per_mol": -153.1}, "other_saddles_or_held_points": {"about": "These are the structures' own B3LYP-D4 energies, with no thermal terms, above the reactants' complex. None is on the paths above.", "list": [{"between": ["the reactants' complex", "an adduct"], "is_a_saddle": true, "energy_kJ_per_mol": 74.6, "changing_bonds_ang": ["Si–F 2.40", "O–H 1.38", "F–H 1.02"]}, {"between": ["the reactants' complex", "the products' complex"], "is_a_saddle": true, "energy_kJ_per_mol": 182.4, "changing_bonds_ang": ["Si–C 2.46", "C–H 1.61"]}]}, "starts_in_the_search": 7222, "doubts": ["Some of these results are doubtful; see the notes after them."], "series": ["Si(OH)₃ bound to an organic group, in which what changes is the group that leaves", "Si(OH)₃–CH₂F with each etchant"], "structures_ang": {"the separate cluster": ["O 1.624 0.644 -0.547", "Si 0.092 0.082 -0.431", "O -0.159 -1.350 -1.194", "O -0.891 1.176 -1.152", "C -0.246 -0.119 1.402", "F -0.070 1.118 2.080", "H 1.979 0.922 -1.405", "H 0.346 -2.134 -0.927", "H -1.829 0.965 -1.280", "H -1.281 -0.452 1.587", "H 0.435 -0.851 1.867"], "the reactants' complex": ["O -0.322 1.259 0.174", "Si 0.643 0.741 -1.056", "O 1.742 -0.345 -0.515", "O -0.309 0.140 -2.246", "C 1.575 2.208 -1.761", "F 2.355 1.826 -2.890", "F 0.559 -2.516 0.395", "F 0.025 -1.913 2.552", "O 0.394 0.761 2.686", "O -1.604 -2.008 -1.177", "O -2.794 -0.036 0.390", "H -0.001 1.135 1.113", "H 1.384 -1.206 -0.173", "H -0.824 -0.675 -2.000", "H 0.887 3.002 -2.093", "H 2.265 2.643 -1.020", "H 0.267 -2.209 1.555", "H 1.332 0.929 2.867", "H 0.301 -0.220 2.706", "H -2.142 -1.437 -0.580", "H -0.862 -2.316 -0.608", "H -1.960 0.487 0.354", "H -2.912 -0.249 1.329"], "saddle 1": ["O -1.591 1.512 -1.665", "Si -0.193 1.960 -0.895", "O 1.176 2.108 -1.824", "O -0.612 3.577 -0.716", "C 0.089 1.380 0.886", "F 0.013 2.464 1.816", "F 0.251 -0.192 -1.178", "F -3.179 -0.831 1.088", "O -1.379 -1.917 -0.107", "O 2.244 -1.427 0.023", "O 0.562 -3.037 1.474", "H -1.586 0.581 -1.933", "H 1.569 1.248 -2.039", "H -0.070 4.089 -0.100", "H -0.665 0.642 1.197", "H 1.084 0.930 1.013", "H -2.408 -1.278 0.594", "H -0.789 -1.244 -0.546", "H -0.772 -2.402 0.507", "H 1.535 -0.912 -0.442", "H 2.702 -0.778 0.578", "H 1.257 -2.512 1.002", "H 0.763 -3.963 1.270"], "intermediate 1": ["O -2.296 0.710 0.652", "Si -1.263 -0.608 0.491", "O -0.787 0.006 -1.080", "O 0.316 -0.437 1.113", "C -1.777 -2.332 -0.143", "F -1.450 -2.584 -1.514", "F 2.728 1.245 -2.196", "F -1.793 -1.197 2.077", "O 0.712 2.141 -1.313", "O 2.563 -0.989 -0.479", "O 1.225 2.170 1.358", "H -2.750 0.723 1.507", "H 0.095 1.341 -1.258", "H 0.407 -0.801 2.007", "H -2.865 -2.478 -0.049", "H -1.280 -3.124 0.439", "H -0.443 -0.679 -1.671", "H 0.911 2.335 -0.361", "H 1.829 1.669 -1.816", "H 2.657 -0.232 -1.089", "H 1.770 -0.779 0.061", "H 0.593 2.662 1.903", "H 0.896 1.239 1.360"], "saddle 2": ["O 2.077 -0.998 -1.945", "Si 1.279 -0.417 -0.603", "O 0.381 -1.535 0.239", "O 1.184 1.224 -0.444", "C -0.484 -0.167 -2.128", "F -1.017 -1.485 -2.372", "F -1.656 0.574 0.037", "F 2.577 -0.603 0.458", "O 1.804 2.177 2.068", "O -3.091 -1.761 0.537", "O -0.634 0.993 2.563", "H 2.963 -1.335 -1.740", "H -0.468 -1.789 -0.150", "H 1.570 1.600 0.382", "H -1.292 0.533 -2.415", "H 0.289 0.003 -2.889", "H -0.991 0.284 -0.780", "H 0.930 1.802 2.338", "H 1.707 3.136 2.160", "H -2.618 -0.921 0.367", "H -3.025 -2.245 -0.299", "H -0.985 0.816 1.663", "H -0.500 0.115 2.951"], "the products' complex": ["O 1.315 1.347 -0.813", "Si 2.142 1.087 0.562", "O 1.373 1.734 1.838", "O 2.589 -0.457 0.746", "C -2.219 0.611 -1.263", "F -2.264 1.674 -0.330", "F 3.518 1.933 0.502", "F 1.062 -2.232 -0.177", "O -1.086 0.763 2.146", "O -0.846 -1.880 1.540", "O 0.918 -0.816 -2.333", "H 1.172 0.587 -1.444", "H 0.445 1.398 2.002", "H 1.993 -1.199 0.393", "H -1.678 0.964 -2.151", "H -1.694 -0.231 -0.794", "H -0.141 -2.044 0.851", "H -1.585 1.154 1.407", "H -1.022 -0.202 1.920", "H -3.253 0.339 -1.513", "H -1.660 -2.250 1.167", "H 0.019 -0.827 -2.694", "H 0.904 -1.453 -1.562"]}, "notes_on_the_results": {"doubts": ["The structures' own method gives a barrier 31 kJ/mol higher, so ωB97M-V's own saddle may lie elsewhere."]}, "run_times": ["search by a learned potential (OrbMol-v2) plus a model of solvation, 3 runs (11 to 23 atoms): 62 to 1,014 s each on 16 vCPUs (AMD EPYC).", "convergence of saddles, with the descents to their ends, by B3LYP-D4 in C-PCM water, in PySCF, 5 runs (23 atoms): 577 to 1,399 s each on 8 vCPUs (AMD EPYC, Intel Xeon).", "relaxation of the lowest candidates by B3LYP-D4 in C-PCM water, in PySCF, 3 runs (23 atoms): 278 to 306 s each on 8 vCPUs (AMD EPYC, Intel Xeon).", "vibrations by B3LYP-D4 in C-PCM water, in PySCF, 6 runs (23 atoms): 456 to 716 s each on 16 vCPUs (AMD EPYC, Intel Xeon).", "def2-TZVPD single points in PySCF, in four functionals in SMD water, and in ωB97M-V also in C-PCM and a vacuum, 14 runs (2 to 23 atoms): 11 to 1,171 s each on 4 vCPUs (AMD EPYC, Intel Xeon).", "relaxation of the lowest candidates by B3LYP-D4 in C-PCM water, in PySCF, 5 runs (2 to 12 atoms): 12 to 105 s each on 4 vCPUs (AMD EPYC, Intel Xeon).", "vibrations by B3LYP-D4 in C-PCM water, in PySCF, 5 runs (2 to 12 atoms): 7 to 189 s each on 4 vCPUs (AMD EPYC, Intel Xeon).", "search by a learned potential (OrbMol-v2) plus a model of solvation, 3 runs (2 to 8 atoms): 11 to 142 s each on 4 vCPUs (AMD EPYC)."]}